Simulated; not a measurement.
{"formula": "Rb2(AsF6)F2", "space_group": "C2/m", "property": "refractive index and optical absorption", "method": {"name": "r²SCAN by independent particles, moved to HSE06's gap, without excitons, local fields, phonons or spin–orbit coupling", "program": "dft", "known_error": "We have no test on magnets, and in our tests on 54 other crystals with direct gaps over 1.2 eV, it missed the refractive index measured below the gap by 3% on average."}, "notes": ["In a magnet one shift for all transitions is crude, and those within an ion's own shell, which colour many such crystals, are missing.", "The onsets share the error of HSE06's gap. We have no test on such magnets, and in our tests on 44 magnetic insulators of 3d metals HSE06 missed the measured gap by 0.7 eV on average.", "Coordinates of k are in the reciprocal axes of the conventional cell.", "The remaining notes are on the crystal's structure and ground state.", "Where the moments lie on non-metals, the gap in r²SCAN can be far narrower than a hybrid functional's.", "r²SCAN can choose the wrong magnetic order, or give one to a crystal that really has none."], "caution": "The crystal's structure or ground state is in some doubt; see the notes after the results.", "structure": {"cell": {"a": 11.255, "b": 8.091, "c": 5.067, "beta": 113.43}, "sites": [["Rb", "4i", 0.3248, 0, 0.7049], ["As", "2a", 0, 0, 0], ["F", "4i", 0.0937, 0, 0.8002], ["F", "4i", 0.4315, 0, 0.3036], ["F", "8j", 0.1001, 0.1521, 0.2235]], "relaxed_in": "r²SCAN", "starting_structure": "a calculated one from the Alexandria database"}, "values": {"refractive_index_at_long_wavelengths": 1.38, "electronic_permittivity": 1.9, "refractive_index_at_589_nm": 1.39, "refractive_index_at_589_nm_by_polarisation": {"along b": 1.34, "at 21° from a": 1.35, "at 45° from c": 1.48}, "birefringence_at_long_wavelengths": 0.119, "birefringence_at_589_nm": 0.139, "abbe_number": 44, "onset_of_direct_absorption_at_1_per_μm_eV": 4.6, "onset_above_band_gap_eV": 0.21, "onset_of_direct_absorption_at_10_per_μm_eV": 5.26, "direct_absorption_at_589_nm_per_μm": 0, "efficiency_of_an_ideal_solar_cell_0.5_μm_thick_by_direct_absorption_percent": 0.0}, "ground_state": {"method": "r²SCAN", "program": "dft", "energy_above_hull_meV_per_atom": 44, "magnetic_order": "ferromagnetic", "kind_of_order_is_decided_in_this_method": false}, "notes_on_the_results": {"notes": ["Every transition is moved up by 1.97 eV, which makes the least direct gap 4.39 eV, as in HSE06. That is also its band gap.", "The transition across r²SCAN's least direct gap, at the zone-boundary point k = (1, 0, 0), is forbidden or nearly so: its Kane energy 2|p|²/m is under 0.01 eV. The first transition at that point whose mean Kane energy is 1 eV or more lies 1.09 eV higher.", "Some polarisation reaches 1 per μm at 4.59 eV, and each has done so by 8.40 eV. But they don't all reach it at once until 9.83 eV.", "Up to 11 eV, the mean ε₂, smoothed by 0.1 eV, has peaks of 3.3 at 5.5 eV and 1.3 at 10.4 eV.", "The remaining notes are on the crystal's structure and ground state.", "The magnetic order is undecided, since the lowest states are too close to rank with confidence."]}, "run_times": {"this_property": ["HSE06 single point with band energies (11 atoms, 36 k-points, bands at 5 k-points, spin-polarised): 27 s on 16 vCPUs (Intel Xeon).", "r²SCAN single point with independent-particle optics (11 atoms, 256 k-points, 87 bands, k·p interpolation between the k-points, spin-polarised): 28 s on 16 vCPUs (AMD EPYC).", "r²SCAN single point with independent-particle optics (11 atoms, 256 k-points, 1 k-point for the optics, 18 empty bands, spin-polarised): 15 s on 16 vCPUs (AMD EPYC).", "Together these used 19 vCPU-minutes."]}}